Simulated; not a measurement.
{"formula": "Bi2Se3", "space_group": "R-3m", "property": "sound speeds, the Debye temperature, and rough estimates of the thermal conductivity", "method": {"name": "Christoffel's equation for sound, starting from the crystal as relaxed in optB86b-vdW", "program": "VASP 6.6.1", "run_in": "optB86b-vdW", "by_quantity": ["Debye temperature, longitudinal speed of sound, transverse speed of sound: optB86b-vdW, from the elastic constants"], "in_general": "The elastic constants, from strained cells in the ground state's own method, give the speeds and the Debye temperature. Cahill's model gives the conductivity of a glass, and Slack's formula a rough one for the crystal, with no scattering calculated and the anharmonicity guessed from Poisson's ratio. In our test on 51 measured crystals, with r²SCAN's elastic constants, Slack's was typically off by a factor of 2.6, either way. The ground state's own program gives the stresses. Our own scripts fit the elastic constants to them, and apply the published formulas."}, "structure": {"cell": {"a": 4.164, "c": 28.916}, "sites": [["Bi", "6c", 0, 0, 0.4003], ["Se", "3a", 0, 0, 0], ["Se", "6c", 0, 0, 0.2118]], "relaxed_in": "optB86b-vdW", "starting_structure": "a measured one from the Crystallography Open Database"}, "values": {"longitudinal_sound_speed_of_a_polycrystal_in_km/s": 2.9, "shear_sound_speed_of_a_polycrystal_in_km/s": 1.69, "Debye_mean_of_the_sound_speeds_in_km/s": 1.81, "highest_sound_speed_in_any_direction_in_km/s": 3.5, "lowest_sound_speed_in_any_direction_in_km/s": 1.36, "acoustic_impedance_of_a_polycrystal_in_MRayl": 21.8, "Debye_temperature_from_the_elastic_constants_in_K": 175, "least_lattice_thermal_conductivity_at_300_K_by_Cahill's_model_in_W/(m_K)": 0.36, "lattice_thermal_conductivity_at_300_K_by_Slack's_formula_in_W/(m_K)": 3.6}, "notes_on_the_results": {"notes": ["Sound, from the elastic constants by VASP's optB86b-vdW: in a polycrystal 2.90 km/s lengthwise and 1.69 in shear, from a bulk modulus of 34.8 GPa, a shear modulus of 21.4 GPa and a density of 7.51 g/cm³. Its acoustic impedance is 21.8 MRayl.", "The three waves' speeds in km/s are 3.31, 2.27 and 1.36 along a; 2.24, 1.75 and 1.75 along c. Over all directions they range from 1.36 to 3.50.", "Debye temperature: 175 K, from a mean speed of 1.81 km/s, which is over the single crystal's directions and weights the slowest waves most.", "Cahill's model gives 0.36 W/(m K) at 300 K for the conductivity that its lattice would have as a glass, which is roughly the least that it could have.", "Slack's formula gives 3.6 W/(m K) at 300 K, for 5 atoms in the primitive cell and a Grüneisen parameter of 1.48, which is only guessed from Poisson's ratio, 0.25. No scattering of phonons was calculated."]}, "run_times": {"this_calculation": ["The learned potential PET-OMat, finite-difference Hessian to precondition DFT's relaxation, 5 runs (5 atoms): 7 to 13 s each on 4 vCPUs (Intel Xeon), summing to 46 s.", "VASP, optB86b-vdW relaxation in a fixed cell for the elastic constants, 5 runs (5 atoms, 16×16×16 k-mesh): from 5.8 min (2 steps) to 45 min (3 steps) on 16 vCPUs, summing to 2.7 h.", "VASP, optB86b-vdW single point for the elastic constants (5 atoms, 16×16×16 k-mesh): 3.4 min on 16 vCPUs (AMD EPYC).", "Together these used 44 vCPU-hours."]}}